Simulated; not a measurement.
{"material": "amorphous Hf₆₀Al₄₀ oxide", "nominal_atomic_percent": {"Al": 14.29, "Hf": 21.43, "O": 64.29}, "how_its_cells_were_made": "The learned potential PET-MAD-S 1.6 cooled 6 melts of about 98 atoms (starting temperature 4300 to 4500 K) at 94 to 98 K/ps, with its pressure corrected to DFT's, to 45% of their starting temperature, and then to 300 K in a few ps. VASP, in r²SCAN+rVV10 without spin, then relaxed each glass's atoms and volume at 0 K. Springs kept the hot anions from pairing. So fast a quench leaves more disorder than a real glass has, and the composition may really crystallise or unmix.", "cell": "Number 3 of 6. One cell's values scatter about the glass's.", "atoms_in_the_cell": {"Al": 14, "Hf": 21, "O": 63}, "structure": {"method": "A learned potential's quench, last relaxed in r²SCAN+rVV10 by our DFT code.", "cubic_cell_side_angstrom": 10.486, "positions_angstrom": {"Al": [[4.81, 6.42, 3.76], [0.04, 0.61, 3.06], [4.25, 1.14, 9.03], [5.66, 4.18, 9.68], [10.31, 5.21, 5.94], [2.14, 6.47, 5.55], [3.29, 5.35, 1.33], [6.87, 8.51, 3.22], [6.93, 6.35, 1.24], [9.01, 2.26, 1.08], [8.73, 8.43, 10.48], [6.88, 0.34, 0.91], [7.42, 0.94, 3.83], [3.83, 8.28, 7.47]], "Hf": [[5.62, 8.93, 9.47], [6.96, 7.75, 6.07], [2.65, 3.04, 6.26], [2.13, 8.3, 2.67], [7.26, 1.66, 8.59], [9.97, 9.2, 8.0], [2.06, 8.12, 9.86], [4.78, 3.18, 3.81], [9.67, 1.24, 5.92], [9.78, 5.82, 1.97], [1.18, 3.37, 2.93], [4.34, 10.32, 4.73], [9.93, 8.53, 4.66], [0.82, 0.69, 0.02], [3.49, 5.55, 8.53], [6.52, 4.51, 6.29], [0.75, 4.31, 9.51], [8.39, 5.57, 8.84], [8.5, 3.7, 3.75], [2.12, 0.16, 7.05], [3.51, 0.75, 1.51]], "O": [[2.07, 9.54, 0.91], [9.74, 3.62, 1.93], [6.28, 7.41, 10.43], [7.92, 5.3, 2.48], [3.28, 6.69, 6.85], [7.81, 2.11, 2.54], [7.45, 6.15, 7.17], [9.75, 0.65, 1.46], [0.41, 6.98, 5.62], [7.97, 2.05, 5.21], [10.35, 9.14, 10.16], [0.3, 9.97, 6.12], [10.43, 4.86, 3.82], [9.78, 5.43, 10.44], [2.33, 3.93, 8.28], [7.53, 9.68, 10.18], [7.51, 3.55, 7.96], [2.93, 1.13, 5.25], [0.85, 2.08, 6.57], [0.33, 7.38, 2.85], [9.03, 10.47, 4.19], [5.32, 4.92, 8.07], [8.15, 7.76, 4.16], [0.9, 9.67, 3.6], [8.75, 8.58, 6.45], [8.84, 7.58, 8.92], [3.36, 1.65, 7.61], [2.79, 7.07, 1.24], [2.81, 1.35, 10.23], [5.64, 8.34, 7.48], [1.57, 1.45, 2.12], [10.37, 2.52, 10.18], [5.73, 6.26, 5.26], [1.72, 6.15, 9.54], [2.73, 3.41, 4.13], [3.09, 7.06, 4.11], [4.33, 5.04, 2.76], [5.66, 1.27, 4.28], [0.78, 0.35, 8.58], [7.68, 1.72, 0.05], [1.36, 8.42, 7.97], [7.07, 4.98, 10.39], [1.73, 4.48, 1.3], [3.9, 7.51, 9.18], [8.68, 4.58, 5.6], [5.95, 8.99, 4.71], [8.47, 7.41, 1.36], [1.59, 4.83, 5.92], [7.01, 10.1, 2.5], [3.5, 9.77, 8.69], [5.82, 0.34, 8.32], [6.52, 4.01, 4.24], [5.88, 7.2, 2.56], [5.4, 2.48, 9.44], [4.22, 4.92, 10.41], [4.64, 3.57, 5.9], [10.09, 4.91, 7.88], [3.32, 9.23, 6.1], [4.47, 2.29, 2.06], [10.38, 2.13, 4.03], [3.67, 9.74, 2.98], [5.15, 10.48, 0.42], [8.78, 0.61, 7.69]]}}, "density": {"method": "The volume that VASP's r²SCAN+rVV10 gave after the learned potential's quench.", "known_error": "It was 4% from the measured density (root mean square) in 45 oxide glasses and dense films.", "g_per_cm3": 7.39}, "thermal_conductivity": {"method": "Calculated by the harmonic theory of Allen and Feldman, in r²SCAN+rVV10 without spin, by our plane-wave PAW DFT code. That relaxed the cell's atoms again at its volume, to 0.003 eV/Å, and found its force constants by perturbation theory, at 500 eV and Γ. They were interpolated to 4×4×4 wavevectors, with the long-ranged forces of the Born charges. A mode's diffusivity sums its couplings to the others by the heat flux, and we gave that sum's delta function a Gaussian's standard deviation of 1.3 meV, which is four spacings of the lower half of the modes. The modes have Bose–Einstein statistics, and the structure is frozen at every temperature. Anharmonicity, the long free paths of sound waves, any electrons' heat and a film's interfaces are left out.", "known_error": "It usually reads low, and it failed its check on films. For about 55 bulk oxide glasses at room temperature, it gave a median 0.8 of the measured value, and 0.65 to 1.1 for eight in ten. About a quarter of those were measured as diffusivities, which we multiplied by our own heat capacities. For 19 oxide and nitride films the median was 0.8 too, but that range was 0.5 to 1.6, and it predicted the changes between one laboratory's films no better than assuming none. In–Zn and In–Ga–Zn oxides read 0.45 to 0.75, and no oxide of Hf or Zr could be checked. Other temperatures are nearly unchecked, and the cold values can be much lower still, as Si₃N₄'s was at 100 K.", "at_300_k_w_per_m_k": 0.854, "along_x_y_and_z_at_300_k_w_per_m_k": [0.877, 0.82, 0.864], "by_temperature_w_per_m_k": {"100 K": 0.375, "150 K": 0.543, "200 K": 0.677, "250 K": 0.779, "300 K": 0.854, "400 K": 0.951, "500 K": 1.01, "600 K": 1.04}}, "dielectric_response": {"method": "Perturbation theory in r²SCAN+rVV10 by our DFT code, on a shifted 2×2×2 mesh, with the ions' part from the harmonic modes at Γ. One soft mode can dominate that part in a cell.", "known_error": "These weren't themselves checked against measurements. In 356 oxide cells both constants were a median 2% above those of a method in VASP, whose static constant erred by about 25% against measured oxides. That one was 1.6 to 1.8 times too high for five of nine films with much La or Zr, and only 0.4 to 0.6 of the four highest measured constants, those of Nb₂O₅, SrTa₂O₆, LaLuO₃ and a bismuth borate.", "electronic_dielectric_constant": 3.82, "static_dielectric_constant": 16.4, "mean_born_charges_e": {"Al": 2.98, "Hf": 4.83, "O": -2.27}}, "run_times": ["r²SCAN+rVV10 relaxation, perturbation theory with a field and Allen–Feldman sums in our DFT code (98 atoms): 564 s on 16 vCPUs (AMD EPYC)."]}